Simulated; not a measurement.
{"property": "capture of carriers at a defect's level", "host": "monoclinic ZrO₂", "formula": "ZrO2", "space_group": "P2_1/c", "defect": "As on a site of O", "symbol": "As_O", "level": "(+3/+2)", "lies_on": "site 1 of O's 2 kinds (4 Zr at a mean 2.21 Å in the crystal)", "method": "Every value is calculated by DFT, and not measured, in our plane-wave PAW DFT code. Each is under its method's name: the screened hybrid HSE06; DD-r²SCAN, which is r²SCAN with a share of 1/ε∞ = 0.206 of unscreened exact exchange; the middle-range hybrid HISS; or plain r²SCAN, whose gap is too narrow. The cell has 144 sites, on r²SCAN's lattice, with one mean-value k-point and smooth cutoffs centred on 510 eV (HSE06 and HISS) and 540 eV (DD-r²SCAN and r²SCAN). Each charge's start came from a search of many sites, shapes and spins in r²SCAN and HSE06. HSE06 relaxed those starts. To find two states that a downhill path joins, one charge's structure is then given the other charge and relaxed. Each method relaxed both states at those spins, and followed each along the line through the minima, with closed shells kept unpolarised. Lower electronic states were searched for at both minima's structures, and not at the other points. The points take a looser SCF tolerance than the default, which moved a test's energy by under 0.2 meV. Where the carrier leaves its orbital on the defect, the difference of the two curves is extended as a straight line. Levels have Kumagai and Oba's correction (Phys. Rev. B 89, 195205), and count from that method's own band edges. The ions beyond the cell are added, as a second vibration that a point charge displaces, to the relaxation energies, Huang–Rhys factors, light, barriers and cross-sections. Cross-sections follow Alkauskas, Yan and Van de Walle (Phys. Rev. B 90, 075202), on each method's anharmonic curves. All take HSE06's electron–phonon coupling with the bands within 26 meV of the edge, uncorrected for the cell's charge, and a point charge's Sommerfeld factor at HSE06's harmonic mean mass. That analysis is by our own code. There is no spin–orbit coupling, dispersion term, vibrational entropy or narrowing of the gap by vibrations.", "lab_check": {"result": "This kind missed most of the marks that were set before it was compared with measurements. Only its levels passed. The figures are HSE06's, mostly for Si, Ge and GaN, and no gate oxide or silicon nitride was checked.", "levels": "Passed in HSE06 and DD-r²SCAN, and missed in the other two. 55 of 57 were found, and missed by 0.13 eV on average (10% of the gap), and by up to 0.67. DD-r²SCAN's missed by 0.13, HISS's by 0.18 and r²SCAN's by 0.28. Differences within a host missed by 0.14 eV, which is 90% of their mean size, though those over 0.2 eV had the right sign in 93% of pairs. The only three in oxides (Ga₂O₃ and ZnO) were all about 0.4 eV too shallow (34 to 71% of their depth). HSE06's gaps of GaN and AlN are 8% too narrow, and the other hybrids' 5 to 16% too wide. Oxides' gaps may be further off.", "relaxation_energies": "Missed. 20 were too large by 0.17 eV on average (53% of the measured mean), as an offset and not a factor, and the other hybrids' were larger still. In GaN about 0.07 eV of that comes from how the measured ones are defined. Changes within a host were good to 28%, and those over 0.1 eV had the right sign in 96% of pairs. Ten phonon energies were 37% too low, largely as they leave out the ions beyond the cell.", "light": "Missed. All 16 energies were too low, by 0.45 eV on average (17%; DD-r²SCAN's missed by 12% and HISS's by 11%) and by up to 1.3 in ZnO, though changes over 0.2 eV within a host all had the right sign. Ten widths in GaN were within 11% on average, but their order was unreliable.", "cross_sections": "Missed badly. 30 of 44 got a value. The 16 that release under three times their relaxation energy were off by a median factor of 10, and by up to 10⁵. The other 14 were off by a median factor of about 6,000, and by up to 10¹⁰ or more, nearly all too low, as were all 7 at attractive centres.", "barriers": "Missed. The cross-sections' own had a value for only 11, which missed by 0.02 eV on average, or as much as their size. Of the 16 classical barriers on the curves, 8 were under 0.1 eV, and the rest were 0.12 to 2.3 eV. So a high barrier or a small cross-section here doesn't show that the real capture is slow."}, "known_error": "A random sample, of 69 levels of 25 defects, was repeated in HSE06 in a cell about twice as large, at one k-point. In gaps over 2 eV the levels moved by 0.3% of the gap on average, the relaxation energies by 1.5% of their mean and the barriers by 5% of theirs. In narrower gaps those were 1.3%, 7% and 27%, the last mostly in a few cases. Cross-sections typically moved under twofold, but at worst by over 10⁵ (in Ge). By the later, fuller set of those repeats, about one in nine distances between the minima, and one in seven Huang–Rhys factors, moved by 10% or more. Searching 26 crossings in all coordinates changed their barriers by about 20% of their mean, and lowered 5 by over 0.1 eV. In a small cell, VASP's HSE06 repeated 172 sums of the two relaxation energies to 0.3% of their mean in the wider gaps, and to 0.5% in the narrower. In one more it ended in another electronic state, and was 55% higher. A barrier that rests on an extended curve is rough. Searching 47 defects again, with three times the random moves, found a state that was over 0.1 eV lower at 5 of their 154 stable charges (3%), all in oxides.", "definitions": "Q is the mass-weighted distance along the straight line from the higher charge's minimum (x = 0) to the lower's (x = 1). A charge's relaxation energy is its energy at the other's structure above its own minimum. Its phonon energy is from the cell's curvature along Q about that minimum, and its Huang–Rhys factor counts the phonons in its relaxation. A barrier on the curves is the least classical energy at which the two states meet, with the carrier at its band's edge. Tunnelling or a crossing off the line can make a real activation energy far lower, and a repulsive centre's field adds to it. Marcus's is (released − λ)²/4λ, for the mean relaxation energy λ, where the two are within twofold. A capture is inverted if it releases more than the final charge's relaxation energy. Light's energies are vertical ones, between the level and that band's edge. They're given where they lie in the gap and both charges keep the carrier on the defect, and don't show that it glows. A width is at half height, for a Gaussian. It takes one vibration along the line for all those in the cell, and so is narrower than they would give wherever soft and stiff ones both take part. A cross-section is for direct capture by many phonons alone, into one final structure, and is the coefficient over √(3kT/m), with the density-of-states mass. It leaves out capture through excited or hydrogen-like states, other vibrations, Auger capture and light, so a real one can be far larger. The carrier is taken to be in its band, though many oxides trap holes by themselves. A host's atom between the sites, with an empty site beside it, has sometimes just swung aside by about 1 Å, with its bonds whole. A small v is a vacancy.", "notes_with_values_in_HSE06_unless_they_name_another_method": ["In this host HSE06 traps a hole with no defect, about 0.18 eV from its band's edge. So a defect binds one only by as much as its level is deeper than that.", "Some of these results are doubtful; see the notes after them."], "band_gap_eV": {"HSE06": 5.29, "DD-r²SCAN": 6.01, "HISS": 6.14, "r²SCAN": 4.15}, "level_above_valence_band_eV": {"HSE06": 4.42, "DD-r²SCAN": 4.82, "HISS": 5.1, "r²SCAN": 3.62}, "distance_between_the_minima_u½Å": {"HSE06": 1.8, "DD-r²SCAN": 1.9, "HISS": 1.9, "r²SCAN": 1.69}, "longest_move_of_an_atom_Å": {"HSE06": 0.13, "DD-r²SCAN": 0.14, "HISS": 0.14, "r²SCAN": 0.13}, "part_of_each_relaxation_energy_from_ions_beyond_the_cell_eV": 0.27, "states": [{"charge": 3, "net_spin_μB": 0, "structure_in_HSE06": "One Zr lies between the sites, with 6 O at 2.00 to 2.30 Å and 1 As at 2.62 Å. One As lies between the sites, with 2 O at 1.79 to 1.83 Å and 2 Zr at 2.62 to 2.73 Å. A 7-fold site of Zr is empty, 1.50 Å from the Zr and 1.18 Å from the As. A 4-fold site of O is empty, 3.37 Å from the Zr and 1.45 Å from the As. The two empty sites are 2.27 Å apart. Those two atoms are 2.62 Å apart.", "relaxation_energy_eV": {"HSE06": 0.9, "DD-r²SCAN": 0.97, "HISS": 1.01, "r²SCAN": 0.79}, "phonon_energy_meV": {"HSE06": 41, "DD-r²SCAN": 41, "HISS": 42, "r²SCAN": 40}, "Huang_Rhys_factor": {"HSE06": 19.0, "DD-r²SCAN": 20.0, "HISS": 21.0, "r²SCAN": 16.0}}, {"charge": 2, "net_spin_μB": 1, "structure_in_HSE06": "One Zr lies between the sites, with 6 O at 2.02 to 2.38 Å and 1 As at 2.63 Å. One As lies between the sites, with 2 O at 1.80 to 1.83 Å and 2 Zr at 2.63 to 2.75 Å. A 7-fold site of Zr is empty, 1.57 Å from the Zr and 1.13 Å from the As. A 4-fold site of O is empty, 3.42 Å from the Zr and 1.47 Å from the As. The two empty sites are 2.27 Å apart. Those two atoms are 2.63 Å apart.", "relaxation_is_a_rough_one_from_an_extended_curve_in": "HSE06, DD-r²SCAN, HISS and r²SCAN", "relaxation_energy_eV": {"HSE06": 0.74, "DD-r²SCAN": 0.82, "HISS": 0.87, "r²SCAN": 0.63}, "phonon_energy_meV": {"HSE06": 38, "DD-r²SCAN": 38, "HISS": 39, "r²SCAN": 34}, "Huang_Rhys_factor": {"HSE06": 16.0, "DD-r²SCAN": 17.0, "HISS": 18.0, "r²SCAN": 14.0}}], "electron_capture": {"reaction": "As_O(+3) + e⁻ → As_O(+2)", "centre": "attractive", "energy_released_eV": {"HSE06": 0.87, "DD-r²SCAN": 1.19, "HISS": 1.03, "r²SCAN": 0.53}, "barrier_rests_on_an_extended_curve_in": "HSE06, DD-r²SCAN, HISS and r²SCAN", "barrier_on_the_curves_eV": {"HSE06": 0.01, "DD-r²SCAN": 0.05, "HISS": 0.01, "r²SCAN": 0.0}, "Marcus's_barrier_eV": {"HSE06": 0.0, "DD-r²SCAN": 0.02, "HISS": 0.0, "r²SCAN": 0.01}, "absorbed_light_that_frees_the_carrier_eV": {"HSE06": 1.76, "DD-r²SCAN": 2.16, "HISS": 2.04, "r²SCAN": 1.33}, "doubts_on_the_cross_section": "A value over 1.4e-14 cm² passes what s-wave scattering allows at 300 K, so it only shows that the capture is very fast.", "direct_multiphonon_cross_section_at_300_K_cm²": {"HSE06": 8.2e-13, "DD-r²SCAN": 3.4e-13, "HISS": 8e-13, "r²SCAN": 7.1e-13}, "its_range_among_the_hybrids_in_decades": 0.4, "in_HSE06": {"coupling_eV_per_u½Å": 0.046, "coupling_taken_at": "As_O(+2)", "Sommerfeld_factor_at_300_K": 29.0, "coefficient_at_300_K_cm³_per_s": 5.5e-06, "cross_section_cm²": {"150 K": 1.7e-12, "450 K": 5.2e-13}, "its_activation_energy_near_300_K_eV": -0.03}}, "hole_capture": {"reaction": "As_O(+2) + h⁺ → As_O(+3)", "centre": "repulsive", "energy_released_eV": {"HSE06": 4.42, "DD-r²SCAN": 4.82, "HISS": 5.1, "r²SCAN": 3.62}, "barrier_on_the_curves_eV": {"HSE06": "over 2.5", "DD-r²SCAN": "over 2.5", "HISS": "over 2.5", "r²SCAN": "over 2.5"}, "Marcus's_barrier_eV": {"HSE06": "over 2.5", "DD-r²SCAN": "over 2.5", "HISS": "over 2.5", "r²SCAN": "over 2.5"}, "emitted_light_eV": {"HSE06": 3.53, "DD-r²SCAN": 3.85, "HISS": 4.09, "r²SCAN": 2.83}, "its_width_at_0_K_eV": {"HSE06": 0.53, "DD-r²SCAN": 0.54, "HISS": 0.55, "r²SCAN": 0.51}, "doubts_on_the_cross_section": "In HSE06 the capture releases over three times its relaxation energy, where one vibration gives far too little, and other routes usually take over. A point charge overstates the repulsion of so heavy or weakly screened a carrier.", "direct_multiphonon_cross_section_at_300_K_cm²": {"HSE06": "under 1e-24", "DD-r²SCAN": "under 1e-24", "HISS": "under 1e-24", "r²SCAN": "under 1e-24"}, "in_HSE06": {"coupling_eV_per_u½Å": 0.0068, "coupling_taken_at": "As_O(+2)", "Sommerfeld_factor_at_300_K": 2.9e-05}}, "agreement_between_methods": {"the_level_lies": {"in the gap's upper half": "HSE06, DD-r²SCAN, HISS and r²SCAN"}, "the_lower_barrier_on_the_curves_is": {"the electron's": "HSE06, DD-r²SCAN, HISS and r²SCAN"}, "the_electron's_capture_is": {"inverted": "HSE06, DD-r²SCAN and HISS", "not inverted": "r²SCAN"}, "the_hole's_capture_is": {"inverted": "HSE06, DD-r²SCAN, HISS and r²SCAN"}, "range_of_λ_among_the_hybrids_as_percent_of_its_mean": 14}, "atoms_in_HSE06": {"orbital_that_takes_the_carrier": "By Löwdin's projections at x = 0.5 and one k-point, which can make like atoms differ, it has 36% on Zr4 (mostly d), 25% on Zr1 (mostly d) and 6% on Zr5 (mostly d), and 8% on the half of the atoms that is furthest from the defect.", "bonds_and_near_distances_that_change_most_Å_from_+3_to_+2": ["Zr1–Zr4 3.23 → 3.06", "Zr4–O13 2.104 → 2.203", "Zr5–O6 2.175 → 2.089", "O9–Zr1 2.302 → 2.378", "Zr4–O12 2.165 → 2.238", "O11–Zr7 2.166 → 2.109", "Zr6–O7 2.305 → 2.253"], "columns": "atom | place at x = 0, in Å from the defect's middle | move to x = 1, in Å | moments at x = 0 and 1, in μB | Bader charges likewise", "nearest_atoms": ["Zr1 | 1.01 -0.26 -1.49 | 0.07 0.02 -0.03 | 0.00 0.28 | 2.55 2.36", "As1 | -0.29 -0.26 0.78 | 0.02 -0.01 -0.04 | 0.00 0.01 | 0.74 0.74", "O1 | 0.86 -1.10 1.86 | 0.00 0.00 -0.01 | 0.00 0.00 | -1.30 -1.30", "O2 | -1.46 -1.66 0.89 | 0.00 0.00 -0.01 | 0.00 0.00 | -1.32 -1.33", "O3 | 1.42 -2.15 -0.98 | 0.01 -0.01 -0.02 | 0.00 0.01 | -1.31 -1.32", "O4 | 2.05 0.56 0.04 | -0.04 0.07 0.04 | 0.00 0.02 | -1.33 -1.34", "O5 | -0.53 1.09 -1.78 | -0.01 0.01 -0.02 | 0.00 0.01 | -1.38 -1.39", "O6 | 2.20 1.25 -2.46 | -0.01 0.12 -0.06 | 0.00 0.04 | -1.37 -1.39", "O7 | 1.72 -1.10 -3.41 | -0.03 -0.01 -0.05 | 0.00 0.02 | -1.38 -1.39", "Zr2 | -0.21 2.56 2.49 | 0.00 0.00 0.00 | 0.00 0.00 | 2.69 2.68", "O8 | -1.28 3.27 0.74 | 0.00 0.00 0.00 | 0.00 0.00 | -1.41 -1.42", "O9 | -0.82 -1.54 -2.03 | -0.01 -0.01 0.00 | 0.00 0.00 | -1.38 -1.38", "O10 | -3.06 0.59 0.17 | -0.01 0.00 -0.01 | 0.00 0.00 | -1.35 -1.36", "Zr3 | -2.66 -0.12 2.14 | 0.02 -0.01 -0.01 | 0.00 0.00 | 2.63 2.62", "Zr4 | 3.64 -0.09 -3.36 | -0.07 -0.04 0.07 | 0.00 0.36 | 2.73 2.47", "Zr5 | 0.57 2.62 -2.94 | -0.01 0.00 0.01 | 0.00 0.03 | 2.72 2.70", "O11 | 4.19 -1.55 -1.90 | 0.07 -0.07 0.01 | 0.00 0.03 | -1.39 -1.40", "Zr6 | 1.02 -0.51 -5.52 | 0.01 0.00 -0.01 | 0.00 0.01 | 2.74 2.74", "O12 | 4.61 -1.62 -4.53 | 0.02 -0.03 0.00 | 0.00 0.01 | -1.38 -1.39", "Zr7 | 5.75 -2.69 -2.88 | 0.02 -0.01 -0.01 | 0.00 0.01 | 2.74 2.74", "O13 | 5.13 1.05 -4.32 | 0.01 0.00 0.01 | 0.00 0.01 | -1.38 -1.39"]}, "curves_in_HSE06": {"columns": "x | Q in u½Å | the cell's energy in eV above its own minimum, of As_O(+3) | of As_O(+2). Brackets mark a point that the curve leaves out, as one charge's electrons are changing their state there or before it, and a dash one that wasn't obtained.", "points": ["-2.00 | -3.60 | 2.603 | –", "-1.47 | -2.65 | 1.402 | –", "-0.97 | -1.74 | 0.602 | –", "-0.47 | -0.84 | 0.141 | (0.609)", "0.00 | 0.00 | 0.000 | (0.430)", "0.25 | 0.45 | 0.040 | 0.270", "0.50 | 0.90 | 0.158 | 0.128", "0.75 | 1.35 | 0.355 | 0.033", "1.00 | 1.80 | 0.628 | 0.000", "1.52 | 2.73 | 1.430 | 0.154", "2.01 | 3.62 | 2.478 | 0.610", "2.52 | 4.53 | 3.804 | 1.405", "3.05 | 5.49 | 5.447 | 2.601"]}, "host_crystal": {"primitive_cell_Å": ["5.1534 0.0000 -0.0098", "0.0000 5.2249 0.0000", "-0.8617 0.0000 5.2606"], "supercell_matrix": [[-1, -2, -1], [1, -2, 1], [-2, 1, 1]], "nearest_image_Å": 12.5, "means_over_directions_in_r²SCAN": {"optical_permittivity": 4.86, "static_permittivity": 20.1, "mean_longitudinal_optical_phonon_meV": 87}, "masses_of_one_band_and_valley_in_HSE06": {"electron": {"density_of_states": 3.1, "harmonic_mean": 1.4}, "hole": {"density_of_states": 3.3, "harmonic_mean": 2.6}}}, "notes_on_the_results": {"notes_with_values_in_HSE06_unless_they_name_another_method": ["In As_O(+3), As has left its site.", "This As_O(+2) lies 1.09 eV above the lowest that was found at that charge, which lies on site 2 of O's 2 kinds (3 Zr at a mean 2.09 Å in the crystal). The level between the two charges' lowest states, which needs a change of site, is at 3.33 eV from the valence band's edge.", "In As_O(+2), As has left its site.", "As_O(+2) is never the lowest charge (a negative U), by at least 0.29 eV: +3 and +1 are equal at 3.04 eV from the valence band's edge, though their lowest states and its own aren't all on one kind of site."]}, "run_times": ["HSE06 relaxation and search for lower electronic states in our DFT code, 4 runs (144 atoms): 24 to 35 s each on one H100.", "HSE06 in our DFT code: both charges' relaxations, the points of both curves, and the searches for lower electronic states (144 atoms): 166 s on one H100.", "HSE06 relaxation of the perfect supercell, and band edges in the primitive cell, in our DFT code (144 atoms): 16 s on one H200.", "HSE06 electron–phonon couplings with the band edges in our DFT code (144 atoms): 131 s on one H100.", "DD-r²SCAN in our DFT code: both charges' relaxations, the points of both curves, and the searches for lower electronic states (144 atoms): 216 s on one H100.", "DD-r²SCAN relaxation of the perfect supercell, and band edges in the primitive cell, in our DFT code (144 atoms): 24 s on one H200.", "HISS in our DFT code: both charges' relaxations, the points of both curves, and the searches for lower electronic states (144 atoms): 277 s on one H100.", "HISS relaxation of the perfect supercell, and band edges in the primitive cell, in our DFT code (144 atoms): 33 s on one H200.", "r²SCAN in our DFT code: both charges' relaxations, the points of both curves, and the searches for lower electronic states (144 atoms): 701 s on 32 vCPUs (AMD EPYC 9755).", "r²SCAN relaxation of the perfect supercell, and band edges in the primitive cell, in our DFT code (144 atoms): 12 s on 32 vCPUs (AMD EPYC)."]}